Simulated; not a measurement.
{"formula": "Ca2Pd5Cu2Ag", "space_group": "P4/mbm", "property": "optical response and colour of a metal", "method": {"name": "r²SCAN", "program": "dft", "known_error": "In our tests on 21 metals, its reflectance near 633 nm missed the measured one by 4 percentage points in the median, but by 19 to 28 in copper, TiN and AuAl₂, and in an earlier test by 38 in VN."}, "notes": ["The spectrum is that of independent particles, without local fields or spin–orbit coupling. The free electrons' damping isn't calculated, but taken as 0.1 eV. The transitions between bands are smeared by 0.1 eV, and their lifetimes, which would smooth peaks and dips, are left out.", "A reflectance is a flat surface's at normal incidence, and the colour is that of its mirror reflection in daylight. They and ε are means over polarisations. The film is free-standing and has that mean ε, and the sunlight is AM1.5G. The sphere is far smaller than the wavelength, and a value for a range is a mean over photon energy.", "r²SCAN puts the filled d bands of Cu too high, so any transitions from them begin too low, in a true metal by some tenths of an eV.", "The lowest plasmon is taken as the first energy at which ε₁ rises through zero with an ε₂ under 2, or under 5 if that zero is sharp. The strongest peak of energy loss can lie far higher."], "structure": {"cell": {"a": 9.359, "c": 3.882}, "sites": [["Ca", "4g", 0.1772, 0.6772, 0], ["Pd", "2c", 0, 0.5, 0.5], ["Pd", "8j", 0.0672, 0.208, 0.5], ["Cu", "4g", 0.3796, 0.8796, 0], ["Ag", "2a", 0, 0, 0]], "relaxed_in": "r²SCAN", "starting_structure": "a calculated one from the Alexandria database"}, "values": {"unscreened_plasma_energy_of_free_electrons_eV": 3.45, "least_unscreened_plasma_energy_over_polarisations_eV": 2.85, "polarisation_of_plasmon_and_onset": "along c", "lowest_plasmon_eV": 7.68, "interband_onset_eV": null, "reflectance_percent": {"450 nm": 51, "550 nm": 55, "633 nm": 58, "650 nm": 57}, "permittivity_at_633_nm": {"ε1": -3.4, "ε2": 22}, "interband_ε2": {"0.5 eV": 28, "0.75 eV": 20, "1 eV": 30, "1.25 eV": 33, "1.5 eV": 24, "2 eV": 21, "3 eV": 11, "5 eV": 4.9}, "plasmonic_quality_−ε1/ε2_at_633_nm": 0.15, "colour_CIELAB": {"L*": 79, "a*": 1, "b*": 5, "C*": 5}, "sunlight_absorbed_by_an_opaque_piece_percent": 43, "daylight_through_a_10_nm_film_percent": 26, "width_of_hyperbolic_range_eV": 0.0, "absorption_of_a_small_sphere_in_water_um2_per_um3": {"400 to 700 nm": 18, "700 to 1350 nm": 5.1}, "mean_interband_ε2_from_800_to_2500_nm": 27}, "ground_state": {"method": "r²SCAN", "program": "dft", "energy_above_hull_meV_per_atom": 35, "magnetic_order": "none"}, "notes_on_the_results": {"notes": ["The free electrons' plasma energy is 3.45 eV (2.9 across c and 4.4 along c). The plasmon is given for light polarised along c, where the crystal conducts best. With the transitions between bands, the lowest plasmon lies at 7.68 eV, where that polarisation's ε₁ rises through zero and ε₂, with the free electrons' part, is 1.9. By axis, the lowest plasmons are: none under 8 eV (a zero at 0.59 eV is too damped) across c and 7.68 eV along c.", "Up to 8 eV, the mean ε₂ of the transitions between bands has a local peak of 35 at 1.2 eV. For light polarised along c, the ε₂ of the transitions between bands is already over 1 at 0.3 eV, the lowest energy that is looked at, so no onset is given. A clear window, in which it stays under 1 just above the plasmon, is looked for only where the plasmon lies under 5 eV.", "At 633 nm, depending on the polarisation, it reflects 56% across c and 63% along c, a contrast of 8 points by the unrounded values.", "The absorption of a small sphere of it in water has no strong, clear peak between 0.5 and 5 eV, but rises to 96 μm² per μm³ by 5 eV. The sphere's plasmon needs ε₁ near −3.5 and a small ε₂.", "From 0.59 eV to 1.33 eV, ε₁ is negative for one polarisation and positive for another, and that is the widest of several such stretches. But to count as hyperbolic it has to be larger in size than ε₂ in both, and no such range is 0.05 eV wide. Within that stretch it comes nearest at 0.78 eV, where ε is 17 + 22i across c and −18 + 24i along c."]}, "run_times": {"this_property": ["r²SCAN single point with independent-particle optics (20 atoms, 192 k-points, 96-point k-mesh for the optics, 339 bands, k·p interpolation between the k-points): 4.8 min on 4 vCPUs (Intel Xeon)."]}}